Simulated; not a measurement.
{"formula": "Cs2AgBiCl6", "space_group": "Fm-3m", "property": "the gap and the moments in HISS, a hybrid with two range separations", "method": {"name": "a middle-range hybrid, starting from the crystal as relaxed in r²SCAN+rVV10", "program": "dft", "run_in": "HISS", "in_general": "HISS has exact exchange only at middle range (Lucero et al., 2012). Spin–orbit coupling and zero-point motion are left out. Allowing for those, in our tests it usually beat HSE06 in main-group semiconductors above 1.5 eV (tetrahedral ones mostly within 0.3), copper and silver halides, and wide-gap ionic crystals, though there it stays too narrow. Narrower gaps were too wide, and transition-metal oxides' by up to 3 eV. The DFT code gives the levels and the moments, and our own scripts find the band edges among them.", "caveats": ["Spin–orbit coupling, which is left out, may narrow this gap. In our tests on 266 insulators with bismuth, pooled over methods from PBE and r²SCAN to hybrids and G₀W₀, it took 0.45 eV off the gap in the median, and up to 1.7.", "The authors of HISS fitted its three parameters partly to the band gaps of a small set of solids, and this crystal may have been among them."]}, "notes": ["The DFT code calculated the crystal as relaxed in r²SCAN+rVV10, with no atom moved, in HISS, which has exact exchange only at middle range, on PBE: at most 36%, where two electrons are 0.8 Å apart, and none where they meet or are far apart."], "values": {"band_gap_by_HISS_in_eV": 3.22, "excess_of_the_least_direct_gap_over_the_band_gap_by_HISS_in_eV": 1.08}, "structure": {"cell": {"a": 10.719}, "sites": [["Cs", "8c", 0.25, 0.25, 0.25], ["Ag", "4a", 0, 0, 0], ["Bi", "4b", 0.5, 0.5, 0.5], ["Cl", "24e", 0.2486, 0, 0]], "relaxed_in": "r²SCAN+rVV10", "starting_structure": "a measured one from the Crystallography Open Database"}, "notes_on_the_results": {"notes": ["Band gap (HISS): 3.22 eV, indirect, from X to L. The least direct gap is 4.30 eV, at a point near k = (0.78, 0.44, 0.22). Spin–orbit coupling, which is left out, may narrow this gap. In our tests on 266 insulators with bismuth, pooled over methods from PBE and r²SCAN to hybrids and G₀W₀, it took 0.45 eV off the gap in the median, and up to 1.7. r²SCAN+rVV10's own gap is 2.13 eV, and its least direct gap is 3.16 eV. Here k is in the reciprocal axes of the conventional cell."]}, "run_times": {"this_calculation": ["HISS single point with band energies (10 atoms, 3×3×3 k-mesh, bands at 4 k-points): 50 s on 16 vCPUs (Intel Xeon)."]}}